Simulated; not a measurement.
{"formula": "Li3Pu2ZrS6", "space_group": "C2/m", "property": "electric field gradients and quadrupole couplings", "method": {"name": "r²SCAN", "program": "dft", "known_error": "In our tests on 74 crystals, none a known magnet or with a U, 83 quadrupole couplings lay typically 10% from the measured ones, but small ones can be far off, and in four salts with nearly degenerate d orbitals Fe's Mössbauer splittings were mostly 1.6 to 3 times too large."}, "notes": ["The gradients are for atoms at rest. Vzz is the tensor's principal value of largest size. A coupling is the size of eQVzz/h, for the isotope's tabulated quadrupole moment Q (Stone, IAEA, INDC(NDS)-0833, 2021). A site's number counts its element's sites in the structure's order.", "Spin–orbit coupling is left out, which can move the gradients at and beside Pu. In our tests it moved some heavy elements' by next to nothing, and Bi's in Bi₂Se₃ by over half.", "The gradients are those of the magnetic state, whose order, uneven filling of the orbitals or slight distortion can give a site a gradient or an asymmetry that the structure's symmetry forbids. Where it makes a site's atoms differ, the largest is given. An NQR line leaves out the hyperfine field of that order, which would split it.", "The remaining notes are on the crystal's structure and ground state.", "A partly filled 5f shell has several states in r²SCAN, and a calculation can end in one that is up to 0.1 eV per atom above the lowest, with another gap and another ranking of the magnetic orders. In our tests, r²SCAN's volumes for metals with moments on plutonium ran from 6% too small to 10% too large.", "The ground state's moments on plutonium are the spins alone, without the orbital moments that spin–orbit coupling brings. The real moments on plutonium, and their order, may be quite different, and in many such metals they vanish.", "DFT can miss strong correlation in the 5f bands of plutonium, so the real states at the Fermi level may be quite different.", "r²SCAN can give a metal moments that are too large, or that the real one lacks, and can choose the wrong order."], "caution": "Some of these results are doubtful; see the notes after them.", "values": {"sites": {"Li1": {"Vzz_1e21_V_per_m2": 0.08, "asymmetry": 0.05, "Vzz_axis": "at 85° to its shortest bond (to S)", "isotope": "7Li", "quadrupole_coupling_size_MHz": 0.078, "highest_NQR_line_MHz": 0.039}, "Li2": {"Vzz_1e21_V_per_m2": -0.03}, "Pu": {"Vzz_1e21_V_per_m2": null}, "Zr": {"Vzz_1e21_V_per_m2": -1.82, "asymmetry": 0.48, "isotope": "91Zr", "quadrupole_coupling_size_MHz": 7.73, "highest_NQR_line_MHz": 2.23}, "S1": {"Vzz_1e21_V_per_m2": 1.26, "asymmetry": 0.79, "isotope": "33S", "quadrupole_coupling_size_MHz": 2.12, "highest_NQR_line_MHz": 1.16}, "S2": {"Vzz_1e21_V_per_m2": 1.73, "asymmetry": 0.37, "isotope": "33S", "quadrupole_coupling_size_MHz": 2.91, "highest_NQR_line_MHz": 1.49}}}, "structure": {"cell": {"a": 6.828, "b": 11.667, "c": 6.529, "beta": 109.69}, "sites": [["Li", "2a", 0, 0, 0], ["Li", "4g", 0, 0.3476, 0], ["Pu", "4h", 0, 0.169, 0.5], ["Zr", "2d", 0, 0.5, 0.5], ["S", "4i", 0.2694, 0, 0.7463], ["S", "8j", 0.2401, 0.3437, 0.7514]], "relaxed_in": "r²SCAN", "starting_structure": "a calculated one from the Alexandria database"}, "ground_state": {"method": "r²SCAN", "program": "dft", "energy_above_hull_meV_per_atom": 37, "magnetic_order": "ferromagnetic", "kind_of_order_is_decided_in_this_method": false}, "notes_on_the_results": {"notes": ["In 10²¹ V/m², Vzz comes out as −16.3 (asymmetry 0.48) at Pu. That isn't given as a value, since the f shell may be partly filled, and this calculation can't be relied on for which of its orbitals are filled.", "At Zr, S1 and S2, a coarser mesh of k-points may change the gradient by up to a quarter, or by 0.04 × 10²¹ V/m² where it is small.", "At Li2 the asymmetry comes out as 0.04, with Vzz towards a neighbouring S, and 7Li's coupling and highest NQR line as 0.032 and 0.016 MHz. Only Vzz is given as a value, and it shows only that the gradient is near zero, since in a metal so small a one may be mostly the k-mesh's noise.", "The remaining notes are on the crystal's structure and ground state.", "The magnetic order is undecided, since the lowest states are too close to rank with confidence."]}, "run_times": {"this_property": ["r²SCAN single point with electric field gradients, 2 runs (12 atoms, spin-polarised): 97 s (448 k-points) and 3.2 min (864 k-points) on 16 vCPUs (Intel Xeon)."]}}